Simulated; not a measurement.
{"material": "amorphous SiO₂/largely crystalline HfO₂ with an oxide layer of Ce", "family": "dipole layers between amorphous silica and largely crystalline hafnia", "design": {"dopant": "Ce", "codopant": null, "share": 50}, "added_cations_1e14_per_cm2": {"Ce": 7.26}, "method": "Learned potentials made this structure. NEP89 quenched the two films, and PET-MAD relaxed them, and then, with every mass set to 25 u, melted the middle of the stack at 5000 K, held it at 3200 K for 4.5 ps, cooled it to 1400 K in 9 ps and then to 100 K, and relaxed it. r²SCAN at 500 eV (PAW, Γ point, dipole correction) then relaxed it for up to 12 steps, towards 0.12 eV/Å. Atoms tagged 0 stayed where the potentials put them, and those tagged 2 moved as one body. The undoped stacks' and crystalline oxides' values were calculated beforehand in the DFT code, with the same PAW files. A threshold shift is the vacuum step of a blank, which is the same stack with a layer of HfO₂, less this stack's.", "check_against_measurements": "This method missed its check: for six elements, differences between mean shifts were 0.32 V off, where 0.25 was allowed and predicting no change gives 0.44. That supports a large change's direction, and not its size. The other quantities are unchecked. No measured shift was compared for Ce.", "limits": "There is no silicon channel, gate metal or fixed charge, and the layer was put at the interface by hand. The potentials have no explicit long-range electrostatics. PET-MAD's energies favour large dipoles more than r²SCAN's do, so it probably exaggerates differences between layers. The slab's free faces can set its gap. The melt's height is fixed by an assumed volume for each oxide, which the added thickness mostly repeats.", "note": "This is one small glass. Its step scatters from glass to glass by 0.6 to 1.2 V, depending on the layer, so only the mean of many is a prediction. A state's shares are as the DFT code divides it among the atoms, and another division would give other shares.", "zero_of_the_shifts": "The blank only adds HfO₂ to HfO₂, which should shift nothing, yet its vacuum step lies 0.26 ± 0.05 V from that of the stack with no layer, for an unknown cause. So the zero of these shifts is unsure by about that much, and those from the blank were mostly more negative than the measured ones.", "threshold_shift_of_all_cells_V": {"mean": -0.481, "standard_error": 0.057, "cells": 124, "mean_from_the_stack_with_no_layer": -0.22}, "r2SCAN": {"vacuum_step_hafnia_less_silica_eV": -1.139, "slab_gap_eV": 1.607, "highest_filled_state_shares": {"O": 0.94, "Si": 0.01, "Hf": 0.03, "Ce": 0.03}, "lowest_empty_state_shares": {"O": 0.04, "Si": 0.0, "Hf": 0.0, "Ce": 0.96}, "threshold_shift_V": -0.483, "largest_force_left_eV_per_angstrom": 0.118, "dopants": {"Ce": {"effective_coordination_number": 5.25, "oxygen_bond_angstrom": 2.227, "share_of_its_oxygens_on_Si": 0.3, "share_of_its_oxygens_on_Hf": 0.67}}, "Si_O_Si_bridges": 40, "oxygens_on_one_Si": 16, "O_O_bonds": 0}, "structure_from_the_learned_potentials": {"cell_angstrom": [10.5, 10.5, 29.0], "elements": "O Si O Si O O O Si Si Si Si O O O O O O O Si O O O O O O O O Si Si O O O Si Si Si Si O O O O O Si O Si Si O O Si O O O Si Si Si O O Si O O O O O O O O O O Si Si O O Si O O O O Hf O Hf O Hf O O O O O O O Hf O O O O Hf O Hf Hf Hf Hf Hf O O O O O O O O Hf Hf O O O O O O O O Hf Hf O O Hf O Hf O O Hf O Hf O Hf O O Hf O Hf O Hf Hf O Hf O O O O O Ce Ce O O Ce O O Ce O O O Ce O Ce O O O Ce O O Ce", "tags": "111000110111011110001100110111010010110011110001111000000001000001000001122112111111121221121221221122221211112111222112122222222112112122121122111111111111111111111111", "positions_angstrom": [[8.642, 4.308, 12.043], [2.85, 8.283, 16.386], [6.301, 2.826, 9.273], [8.991, 2.382, 6.148], [5.299, 9.043, 7.047], [9.316, 6.219, 5.062], [0.795, 1.077, 14.369], [8.791, 0.551, 11.416], [4.609, 7.704, 7.63], [2.122, 3.282, 10.936], [4.452, 4.908, 12.209], [1.989, 10.064, 9.899], [9.418, 9.768, 7.409], [2.915, 1.928, 10.402], [6.98, 5.414, 9.405], [5.704, 4.17, 11.395], [4.451, 4.972, 9.336], [3.86, 3.095, 7.935], [1.38, 1.75, 6.507], [6.755, 5.609, 5.054], [0.365, 8.177, 18.423], [4.562, 7.782, 9.217], [10.026, 8.776, 5.061], [5.055, 3.831, 5.795], [2.378, 1.565, 19.132], [8.308, 1.226, 10.004], [8.08, 2.36, 7.502], [5.893, 4.319, 9.773], [9.289, 5.636, 11.377], [3.034, 6.411, 14.237], [10.437, 7.407, 7.259], [7.981, 9.643, 11.642], [5.292, 5.45, 5.728], [2.692, 6.386, 6.079], [2.633, 0.886, 9.202], [8.342, 5.941, 8.688], [8.317, 6.962, 11.625], [9.492, 5.525, 9.735], [0.071, 2.704, 6.42], [8.96, 0.892, 5.443], [1.97, 4.175, 9.558], [0.89, 10.46, 15.559], [0.243, 5.944, 11.99], [0.746, 9.402, 10.741], [9.948, 10.167, 5.911], [8.339, 5.241, 7.247], [8.464, 3.611, 5.229], [7.357, 1.676, 8.782], [8.684, 1.609, 12.626], [1.58, 8.455, 11.749], [10.364, 0.114, 11.31], [4.161, 2.634, 6.413], [5.199, 0.071, 7.562], [8.218, 5.172, 5.628], [0.951, 0.298, 5.908], [2.693, 2.35, 5.741], [10.4, 7.28, 5.629], [2.547, 5.174, 7.172], [3.906, 0.121, 8.54], [10.35, 8.597, 9.657], [8.208, 7.57, 8.528], [5.4, 6.366, 7.095], [3.919, 6.022, 5.044], [6.625, 0.3, 8.269], [1.715, 1.569, 8.07], [0.818, 2.894, 11.752], [4.995, 1.237, 6.436], [9.597, 8.398, 8.259], [3.162, 4.442, 8.5], [3.12, 7.67, 6.973], [1.366, 6.71, 5.227], [8.324, 8.307, 12.525], [7.283, 8.214, 13.795], [1.726, 9.892, 23.951], [1.727, 6.394, 23.956], [8.048, 6.91, 16.614], [1.314, 6.256, 18.493], [1.725, 2.891, 23.952], [6.614, 9.928, 18.109], [7.738, 1.181, 18.026], [4.107, 0.987, 19.877], [8.757, 3.009, 14.86], [10.396, 1.224, 18.34], [5.596, 8.098, 18.309], [0.032, 4.662, 17.86], [4.132, 4.644, 21.942], [4.658, 9.059, 12.671], [9.381, 4.649, 21.941], [2.877, 8.142, 23.527], [5.405, 9.884, 20.292], [8.108, 9.678, 19.498], [9.385, 8.141, 21.942], [1.652, 0.603, 16.833], [2.874, 1.142, 23.524], [6.652, 1.144, 22.138], [8.692, 8.451, 15.412], [0.291, 9.892, 22.422], [5.542, 6.393, 22.426], [4.141, 8.225, 19.758], [1.392, 10.141, 18.697], [9.378, 1.148, 21.939], [1.406, 4.644, 22.137], [9.418, 9.896, 23.89], [9.416, 2.896, 23.892], [5.276, 6.406, 20.326], [9.419, 6.393, 23.898], [0.021, 9.969, 20.306], [4.249, 8.538, 15.635], [1.258, 2.808, 18.06], [9.382, 8.13, 19.824], [6.656, 4.645, 22.136], [10.426, 2.923, 20.216], [2.948, 8.929, 17.889], [7.615, 5.309, 14.374], [4.128, 1.143, 21.942], [6.978, 6.393, 23.955], [4.168, 9.894, 23.9], [2.376, 3.376, 16.502], [4.017, 4.831, 19.86], [8.123, 1.144, 23.524], [9.682, 8.45, 13.401], [4.168, 6.391, 23.895], [8.128, 8.143, 23.526], [1.411, 8.143, 22.136], [2.874, 4.641, 23.526], [6.975, 2.895, 23.953], [6.658, 8.142, 22.138], [5.538, 2.895, 22.426], [6.977, 9.892, 23.952], [9.036, 1.165, 19.736], [0.367, 4.419, 14.382], [5.539, 9.892, 22.427], [4.91, 2.912, 20.163], [8.017, 6.709, 19.355], [0.289, 2.894, 22.423], [0.051, 6.339, 20.248], [8.126, 4.644, 23.525], [1.403, 1.143, 22.135], [10.369, 2.62, 13.513], [0.291, 6.394, 22.426], [2.834, 9.816, 20.137], [6.552, 6.354, 17.8], [4.133, 8.149, 21.945], [4.165, 2.893, 23.894], [7.724, 4.537, 17.719], [7.211, 9.411, 16.366], [5.039, 4.795, 18.126], [3.799, 8.471, 11.046], [5.17, 7.389, 14.174], [7.792, 2.834, 19.914], [2.833, 6.668, 19.714], [1.045, 6.866, 13.692], [2.252, 4.36, 19.037], [1.746, 8.998, 15.356], [9.268, 5.001, 15.819], [5.124, 0.853, 18.127], [5.427, 6.196, 16.038], [5.63, 3.165, 15.909], [8.981, 4.585, 19.711], [2.398, 6.724, 16.8], [3.909, 4.608, 15.871], [3.088, 4.12, 11.928], [4.478, 6.494, 11.927], [9.911, 9.914, 15.906], [7.134, 3.592, 13.533], [4.964, 4.64, 13.719], [10.215, 6.906, 15.405], [6.348, 2.782, 17.875]]}, "structure_after_r2SCAN": {"cell_angstrom": [10.5, 10.5, 29.0], "elements": "O Si O Si O O O Si Si Si Si O O O O O O O Si O O O O O O O O Si Si O O O Si Si Si Si O O O O O Si O Si Si O O Si O O O Si Si Si O O Si O O O O O O O O O O Si Si O O Si O O O O Hf O Hf O Hf O O O O O O O Hf O O O O Hf O Hf Hf Hf Hf Hf O O O O O O O O Hf Hf O O O O O O O O Hf Hf O O Hf O Hf O O Hf O Hf O Hf O O Hf O Hf O Hf Hf O Hf O O O O O Ce Ce O O Ce O O Ce O O O Ce O Ce O O O Ce O O Ce", "tags": "111000110111011110001100110111010010110011110001111000000001000001000001122112111111121221121221221122221211112111222112122222222112112122121122111111111111111111111111", "positions_angstrom": [[8.763, 4.372, 12.191], [2.804, 8.618, 16.294], [6.272, 2.833, 9.271], [8.991, 2.382, 6.148], [5.299, 9.043, 7.047], [9.316, 6.219, 5.062], [0.724, 1.404, 14.286], [8.798, 0.64, 11.402], [4.609, 7.704, 7.63], [2.106, 3.312, 10.909], [4.426, 4.988, 12.168], [1.967, 10.072, 9.852], [9.418, 9.768, 7.409], [2.891, 1.937, 10.407], [6.968, 5.424, 9.385], [5.712, 4.248, 11.402], [4.442, 4.977, 9.337], [3.86, 3.095, 7.935], [1.38, 1.75, 6.507], [6.755, 5.609, 5.054], [0.298, 8.561, 18.343], [4.563, 7.774, 9.213], [10.026, 8.776, 5.061], [5.055, 3.831, 5.795], [2.316, 1.933, 19.051], [8.321, 1.305, 9.988], [8.08, 2.36, 7.502], [5.889, 4.334, 9.769], [9.31, 5.7, 11.421], [3.032, 6.522, 14.24], [10.437, 7.407, 7.259], [7.988, 9.718, 11.561], [5.292, 5.45, 5.728], [2.692, 6.386, 6.079], [2.634, 0.899, 9.197], [8.342, 5.941, 8.688], [8.292, 7.005, 11.65], [9.459, 5.526, 9.774], [0.071, 2.704, 6.42], [8.96, 0.892, 5.443], [1.953, 4.186, 9.529], [0.841, 10.768, 15.453], [0.268, 6.113, 11.953], [0.722, 9.459, 10.73], [9.948, 10.167, 5.911], [8.339, 5.241, 7.247], [8.464, 3.611, 5.229], [7.343, 1.693, 8.776], [8.659, 1.689, 12.613], [1.572, 8.553, 11.76], [10.368, 0.198, 11.268], [4.161, 2.634, 6.413], [5.199, 0.071, 7.562], [8.218, 5.172, 5.628], [0.951, 0.298, 5.908], [2.693, 2.35, 5.741], [10.4, 7.28, 5.629], [2.547, 5.174, 7.172], [3.906, 0.121, 8.54], [10.34, 8.61, 9.664], [8.208, 7.57, 8.528], [5.4, 6.366, 7.095], [3.919, 6.022, 5.044], [6.625, 0.3, 8.269], [1.715, 1.569, 8.07], [0.777, 3.011, 11.704], [4.995, 1.237, 6.436], [9.597, 8.398, 8.259], [3.162, 4.442, 8.5], [3.12, 7.67, 6.973], [1.366, 6.71, 5.227], [8.315, 8.402, 12.477], [7.26, 8.401, 13.734], [1.669, 10.283, 23.88], [1.67, 6.785, 23.885], [7.906, 7.236, 16.518], [1.251, 6.65, 18.416], [1.667, 3.282, 23.881], [6.564, 10.299, 18.0], [7.681, 1.551, 17.968], [4.04, 1.36, 19.809], [8.67, 3.234, 14.871], [10.325, 1.612, 18.241], [5.55, 8.474, 18.224], [-0.056, 5.074, 17.818], [4.074, 5.035, 21.871], [4.656, 9.163, 12.59], [9.324, 5.04, 21.87], [2.82, 8.534, 23.456], [5.346, 10.264, 20.224], [8.049, 10.036, 19.397], [9.327, 8.533, 21.871], [1.599, 0.874, 16.74], [2.816, 1.533, 23.453], [6.595, 1.536, 22.068], [8.643, 8.741, 15.348], [0.234, 10.283, 22.351], [5.485, 6.784, 22.355], [4.093, 8.611, 19.674], [1.346, 10.504, 18.597], [9.32, 1.539, 21.868], [1.349, 5.035, 22.066], [9.36, 10.287, 23.819], [9.358, 3.287, 23.821], [5.233, 6.786, 20.236], [9.362, 6.785, 23.827], [-0.04, 10.365, 20.224], [4.2, 8.794, 15.521], [1.159, 3.207, 18.076], [9.331, 8.52, 19.76], [6.599, 5.036, 22.065], [10.395, 3.306, 20.131], [2.903, 9.267, 17.797], [7.477, 5.503, 14.348], [4.07, 1.534, 21.871], [6.921, 6.784, 23.884], [4.111, 10.286, 23.829], [2.241, 3.705, 16.476], [3.945, 5.224, 19.804], [8.066, 1.535, 23.453], [9.671, 8.601, 13.336], [4.111, 6.782, 23.824], [8.07, 8.534, 23.455], [1.354, 8.534, 22.065], [2.816, 5.032, 23.455], [6.918, 3.287, 23.882], [6.601, 8.533, 22.067], [5.481, 3.286, 22.355], [6.92, 10.283, 23.881], [8.983, 1.521, 19.655], [0.263, 4.72, 14.339], [5.482, 10.284, 22.356], [4.851, 3.29, 20.087], [7.978, 7.091, 19.274], [0.231, 3.285, 22.352], [0.001, 6.737, 20.181], [8.068, 5.035, 23.454], [1.345, 1.534, 22.064], [10.239, 2.925, 13.421], [0.233, 6.786, 22.355], [2.778, 10.188, 20.044], [6.462, 6.705, 17.769], [4.076, 8.54, 21.874], [4.108, 3.284, 23.823], [7.655, 4.907, 17.705], [7.181, 9.776, 16.267], [4.959, 5.15, 18.075], [3.757, 8.536, 10.996], [5.167, 7.566, 14.129], [7.753, 3.201, 19.866], [2.786, 7.056, 19.629], [1.005, 7.008, 13.725], [2.18, 4.759, 18.991], [1.712, 9.311, 15.237], [9.139, 5.29, 15.81], [5.068, 1.219, 18.061], [5.357, 6.466, 15.988], [5.607, 3.465, 15.89], [8.933, 4.98, 19.662], [2.318, 7.072, 16.71], [3.827, 4.864, 15.82], [3.097, 4.144, 11.883], [4.398, 6.569, 11.883], [9.873, 10.199, 15.796], [6.999, 3.7, 13.655], [4.896, 4.75, 13.692], [10.141, 7.179, 15.423], [6.281, 3.153, 17.912]]}, "run_times": ["melt and quench of 2 cells with the learned potential PET-MAD, 64 runs (168 atoms): 2,114 to 5,692 s each on 4 vCPUs (AMD EPYC, Intel Xeon).", "r²SCAN relaxation, 128 runs (168 atoms): 595 to 18,327 s each on 16 vCPUs (AMD EPYC, Intel Xeon).", "HSE06 single point, 4 runs (168 atoms): 548 to 1,435 s each on 16 vCPUs (AMD EPYC, Intel Xeon)."]}